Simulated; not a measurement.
{"material": "Cu₉Al₄ with Pt on 14 of 36 Cu sites and In on 2 of 16 Al sites", "family": "alloyed compounds of solder joints and wire bonds", "design": {"compound": "Cu9Al4", "pad_additive": "Pt", "pad_percent": 40, "solder_additive": "In", "solder_percent": 10}, "formula": "Cu11Pt7Al7In", "started_from": "a structure of the plain compound from a list of calculated crystals, which a learned potential may have relaxed", "space_group_of_that_start": "P-43m", "method": "r²SCAN, at 0 K, with the cell and atoms relaxed and without spin–orbit coupling", "check_against_measurements": {"summary": "For plain compounds the change of volume passed its check against diffraction, where differences between two missed by 1.6 percentage points (root mean square, 106 crystals), or 2.1 for those of Fe and Co (19). So did an additive's effect on it in alloys without Fe or Co, missing by 0.8 in 10 series. The heat was compared with calorimetry on 52 crystals, and on 11 additions, whose effects it missed by 3.7 kJ for each mole of atoms, against a bar of 2.5, and the energy above rivals is unchecked.", "properties": {"change of volume": {"bar": "missed, with an error in an additive's effect of 1.01 percentage points in alloys with Fe or Co, the only ones that missed, against a bar of 1 and 1.7 for predicting no change", "least_change_taken_as_resolved": "2.2 percentage points"}, "heat of reaction": {"bar": "missed, with an error in a change of 11 kJ for each mole of atoms, against a bar of 8 and 27 for predicting no change", "least_change_taken_as_resolved": "11.1 kJ/mol of atoms"}}}, "warnings": "The compound is in the lowest of the ordered structures that were tried, which isn't always the one that is known, and it may form only when hot or under pressure. Most measured compounds of Cu, Ni, Fe and Co give out more heat than is calculated, so a positive heat needn't mean that one doesn't form. The rivals are the elements and a list of binary compounds, calculated in the same way, with no solid solutions or ternary compounds. Phonons aren't tested.", "volume_change_on_forming_from_the_solid_elements_percent": -3.62, "heat_of_formation_kJ_per_mole_of_atoms": -49.93, "energy_above_its_rivals_kJ_per_mole_of_atoms": 8.82, "rivals_lowest_mixture_by_shares_of_the_atoms": {"Cu": 0.423, "Pt2Al3": 0.096, "PtAl": 0.423, "PtIn2": 0.058}, "largest_move_of_an_atom_on_relaxing_angstrom": 0.44, "largest_strain_of_the_cells_shape_percent": 2.0, "passes_the_test_of_stability": false, "test_of_stability": "On relaxing, no atom moves by over 0.6 Å and the cell's shape strains by at most 12%. The crystal also lies at most 5 kJ for each mole of atoms above its rivals, or, if the compound without additives already lies above its own rivals, at most 5 kJ more than that.", "volume_cubic_angstrom_per_atom": 13.735, "density_g_per_cm3": 11.012, "structure_before_relaxing": {"cell_angstrom": [[6.3233, -6.3233, 0.0], [6.3233, 6.3233, 0.0], [0.0, 0.0, 8.9425]], "symbols": ["Al", "Al", "In", "In", "Al", "Al", "Al", "Al", "Al", "Al", "Al", "Al", "Al", "Al", "Al", "Al", "Pt", "Pt", "Pt", "Pt", "Cu", "Pt", "Cu", "Cu", "Cu", "Cu", "Pt", "Cu", "Cu", "Cu", "Pt", "Cu", "Pt", "Cu", "Cu", "Cu", "Cu", "Cu", "Pt", "Pt", "Pt", "Pt", "Pt", "Cu", "Cu", "Pt", "Cu", "Cu", "Cu", "Cu", "Cu", "Cu"], "fractional_positions": [[0.12504, 0.12504, 0.12504], [0.87496, 0.87496, 0.12504], [0.12504, 0.87496, 0.87496], [0.87496, 0.12504, 0.87496], [0.189, 0.811, 0.46786], [0.189, 0.46786, 0.811], [0.811, 0.811, 0.53214], [0.811, 0.53214, 0.811], [0.46786, 0.189, 0.811], [0.46786, 0.811, 0.189], [0.189, 0.53214, 0.189], [0.811, 0.46786, 0.189], [0.811, 0.189, 0.46786], [0.189, 0.189, 0.53214], [0.53214, 0.811, 0.811], [0.53214, 0.189, 0.189], [0.67551, 0.32449, 0.67551], [-0.0, 0.64387, 0.0], [0.35613, 0.0, 0.0], [0.64387, 0.0, 0.0], [0.0, 0.0, 0.64387], [-0.0, -0.0, 0.35613], [0.5, 0.85351, 0.5], [0.5, 0.14649, 0.5], [0.85351, 0.5, 0.5], [0.14649, 0.5, 0.5], [0.0, 0.35613, 0.0], [0.5, 0.5, 0.85351], [0.02731, 0.31906, 0.31906], [0.68094, 0.68094, 0.02731], [0.31906, 0.68094, 0.97269], [0.31906, 0.97269, 0.68094], [0.68094, 0.02731, 0.68094], [0.97269, 0.31906, 0.68094], [0.97269, 0.68094, 0.31906], [0.31906, 0.02731, 0.31906], [0.31906, 0.31906, 0.02731], [0.68094, 0.97269, 0.31906], [0.68094, 0.31906, 0.97269], [0.02731, 0.68094, 0.68094], [0.32449, 0.67551, 0.67551], [0.67551, 0.67551, 0.32449], [0.32449, 0.32449, 0.32449], [0.16896, 0.83104, 0.16896], [0.83104, 0.16896, 0.16896], [0.16896, 0.16896, 0.83104], [0.83104, 0.83104, 0.83104], [0.39411, 0.60589, 0.39411], [0.60589, 0.39411, 0.39411], [0.39411, 0.39411, 0.60589], [0.60589, 0.60589, 0.60589], [0.5, 0.5, 0.14649]]}, "structure_after_relaxing": {"cell_angstrom": [[6.1985, -6.321, 0.0308], [6.1985, 6.321, 0.0308], [0.0448, 0.0, 9.1148]], "symbols": ["Al", "Al", "In", "In", "Al", "Al", "Al", "Al", "Al", "Al", "Al", "Al", "Al", "Al", "Al", "Al", "Pt", "Pt", "Pt", "Pt", "Cu", "Pt", "Cu", "Cu", "Cu", "Cu", "Pt", "Cu", "Cu", "Cu", "Pt", "Cu", "Pt", "Cu", "Cu", "Cu", "Cu", "Cu", "Pt", "Pt", "Pt", "Pt", "Pt", "Cu", "Cu", "Pt", "Cu", "Cu", "Cu", "Cu", "Cu", "Cu"], "fractional_positions": [[0.14205, 0.14205, 0.15637], [0.85873, 0.85873, 0.14914], [0.14378, 0.87556, 0.85674], [0.87556, 0.14378, 0.85674], [0.18527, 0.80735, 0.47357], [0.17756, 0.47941, 0.81847], [0.8106, 0.8106, 0.52382], [0.82135, 0.51741, 0.82625], [0.47941, 0.17756, 0.81847], [0.47297, 0.81603, 0.18585], [0.18358, 0.52799, 0.19134], [0.81603, 0.47297, 0.18585], [0.80735, 0.18527, 0.47357], [0.17738, 0.17738, 0.51826], [0.51741, 0.82135, 0.82625], [0.52799, 0.18358, 0.19134], [0.67664, 0.33003, 0.67369], [-0.01157, 0.65857, 0.01304], [0.34901, 0.0184, 0.02585], [0.65857, -0.01157, 0.01304], [-0.00883, -0.00883, 0.64136], [-0.00312, -0.00312, 0.35681], [0.49503, 0.84549, 0.4817], [0.50628, 0.15099, 0.48375], [0.84549, 0.49503, 0.4817], [0.15099, 0.50628, 0.48375], [0.0184, 0.34901, 0.02585], [0.50583, 0.50583, 0.83822], [0.01224, 0.32385, 0.33141], [0.66969, 0.66969, 0.01746], [0.32866, 0.66604, 0.99096], [0.34301, 0.98661, 0.64814], [0.66826, 0.00425, 0.66902], [0.98661, 0.34301, 0.64814], [0.98371, 0.67591, 0.32461], [0.32385, 0.01224, 0.33141], [0.33176, 0.33176, 0.01726], [0.67591, 0.98371, 0.32461], [0.66604, 0.32866, 0.99096], [0.00425, 0.66826, 0.66902], [0.33003, 0.67664, 0.67369], [0.68089, 0.68089, 0.31657], [0.31826, 0.31826, 0.32183], [0.17219, 0.82824, 0.18381], [0.82824, 0.17219, 0.18381], [0.19136, 0.19136, 0.79318], [0.82205, 0.82205, 0.83194], [0.39604, 0.6014, 0.3959], [0.6014, 0.39604, 0.3959], [0.38206, 0.38206, 0.61116], [0.60415, 0.60415, 0.59681], [0.49959, 0.49959, 0.16158]]}, "additives_sites": "One ordered arrangement, the lowest that the learned potential PET-MAD found on relaxing candidates. It also gave the starting volume.", "run_times": ["search of arrangements with the learned potential PET-MAD (52 atoms): 1,170 s on 16 vCPUs (AMD EPYC).", "r²SCAN relaxation of the cell (52 atoms): 4,159 s on 16 vCPUs (Intel Xeon).", "r²SCAN relaxation of the cell (52 atoms): 1,613 s on 60 vCPUs (Intel Xeon).", "r²SCAN bands in the DFT code (52 atoms): 130 s on 60 vCPUs (AMD EPYC)."]}